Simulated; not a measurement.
{"formula": "Ba3ZnIn", "space_group": "Cmcm", "property": "Bader charges", "method": {"name": "r²SCAN+rVV10, with Bader's analysis of the density", "program": "our DFT code", "known_error": "In our tests on over 100 crystals, our DFT code's and VASP's mean charges of an element differed by 0.01 e in the median, and by about 0.3 e at most, in perchlorates, where our DFT code's match a calculation with all the electrons."}, "notes": ["Sites are numbered by element in the order of the structure's list, and are given only where an element's atoms differ by 0.05 e or more.", "A Bader charge is not an oxidation state: in a salt it's usually smaller, and in an alloy it also counts how the atoms share the space.", "Our own script averages the atoms' charges, and gives any maximum of the density on a bond between two like atoms of a non-metal or metalloid to those atoms.", "Electrons between the atoms, as in an electride, count as an atom's unless the density has a maximum there."], "structure": {"cell": {"a": 5.942, "b": 23.329, "c": 5.938}, "sites": [["Ba", "4c", 0, 0.0781, 0.25], ["Ba", "4c", 0, 0.2493, 0.25], ["Ba", "4c", 0, 0.4196, 0.25], ["Zn", "4c", 0, 0.6599, 0.25], ["In", "4c", 0, 0.8395, 0.25]], "relaxed_in": "r²SCAN+rVV10", "starting_structure": "a calculated one from the Alexandria database"}, "values": {"mean_charges_e": {"Ba": 0.9, "Zn": -1.11, "In": -1.6}, "charges_of_unlike_sites_e": {"Ba1": 0.83, "Ba2": 1.08, "Ba3": 0.8}, "mean_basin_volumes_Å3": {"Ba": 38.0, "Zn": 41.2, "In": 50.5}}, "ground_state": {"method": "r²SCAN+rVV10", "program": "our DFT code", "energy_above_hull_meV_per_atom": 37, "magnetic_order": "none"}, "run_times": {"this_property": ["Our DFT code, r²SCAN+rVV10 single point with Bader charges (10 atoms, 280 k-points): 20 s on 16 vCPUs (AMD EPYC)."]}}